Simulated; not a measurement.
{"formula": "Ca2LaTaO6", "space_group": "R-3", "property": "effective masses", "method": {"name": "r²SCAN without spin–orbit coupling or phonons, as the bare bands' conductivity masses, averaged over each edge's carriers at 300 K", "program": "The DFT code and BoltzTraP2 26.3.1", "known_error": "We have no test on bands as narrow as its holes', whose masses depend strongly on the functional, and whose real carriers often hop as small polarons, while in our tests the electrons' masses of 12 semiconductors were 8% off HSE06's."}, "notes": ["A carrier's mass is the harmonic mean over directions.", "The distance to the next band is the least at one k-point, among the states within 0.1 eV of the edge.", "Coordinates of k are in the reciprocal axes of the conventional cell.", "The remaining notes are on the crystal's structure and ground state.", "In a wide-gap oxide of Ti, V, Nb, Ta, Mo or W, the gap in r²SCAN is typically 0 to 15% below the measured edge of absorption, by our tests."], "values": {"electron_mass_mₑ": 0.86, "electron_masses_by_direction_mₑ": {"in the ab plane": 0.89, "along c": 0.81}, "electron_density_of_states_mass_mₑ": 0.82, "effective_density_of_conduction_states_at_300_K_per_cm3": 1.9e+19, "conduction_bottom_at": "Γ", "distance_to_the_next_conduction_band_eV": 0.59, "hole_mass_mₑ": 3.7, "hole_masses_by_direction_mₑ": {"in the ab plane": 3.6, "along c": 4.0}, "hole_density_of_states_mass_mₑ": 11, "effective_density_of_valence_states_at_300_K_per_cm3": 8.6e+20, "valence_top_at": "near k = (0.43, 0, 0.86)", "distance_to_the_next_valence_band_eV": 0.07}, "structure": {"cell": {"a": 5.926, "c": 14.256}, "sites": [["Ca", "6c", 0, 0, 0.2792], ["La", "3a", 0, 0, 0], ["Ta", "3b", 0, 0, 0.5], ["O", "18f", 0.0226, 0.2814, 0.584]], "relaxed_in": "r²SCAN", "starting_structure": "a calculated one from the Alexandria database"}, "ground_state": {"method": "r²SCAN", "program": "dft", "energy_above_hull_meV_per_atom": 89, "magnetic_order": "none"}, "notes_on_the_results": {"notes": ["The remaining notes are on the crystal's structure and ground state.", "The crystal lies 89 meV per atom above another structure of this formula, one from the Materials Project in space group Pc."]}, "run_times": {"this_property": ["r²SCAN single point with band energies, 2 runs (10 atoms, 4×4×4 k-mesh): 6 s (bands at 1 k-point) and 11 s (bands at 60 k-points) on 4 vCPUs (AMD EPYC).", "r²SCAN single point with band energies, 4 runs (10 atoms, 4×4×4 k-mesh): from 4 s to 12 s (both of those: bands at 320 k-points) on 16 vCPUs (AMD EPYC), summing to 31 s.", "BoltzTraP2, band interpolation and Boltzmann transport (10 atoms, 6 bands, 595 irreducible k-points): 9 s on 4 vCPUs (AMD EPYC).", "Together these used 10 vCPU-minutes."]}}